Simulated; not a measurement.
{"formula": "Mn4Zn5", "space_group": "I4/mmm", "property": "electric field gradients and quadrupole couplings", "method": {"name": "r²SCAN", "program": "dft", "known_error": "In our tests on 74 crystals, none a known magnet or with a U, 83 quadrupole couplings lay typically 10% from the measured ones, but small ones can be far off, and in four salts with nearly degenerate d orbitals Fe's Mössbauer splittings were mostly 1.6 to 3 times too large."}, "notes": ["The gradients are for atoms at rest. Vzz is the tensor's principal value of largest size. A coupling is the size of eQVzz/h, for the isotope's tabulated quadrupole moment Q (Stone, IAEA, INDC(NDS)-0833, 2021). A site's number counts its element's sites in the structure's order.", "The gradients are those of the magnetic state, whose order, uneven filling of the orbitals or slight distortion can give a site a gradient or an asymmetry that the structure's symmetry forbids. Where it makes a site's atoms differ, the largest is given. An NQR line leaves out the hyperfine field of that order, which would split it.", "The remaining notes are on the crystal's structure and ground state.", "r²SCAN can give a metal moments that are too large, or that the real one lacks, and can choose the wrong order.", "r²SCAN's large moments on Mn made several metals' volumes over 5% too large in our tests."], "caution": "Some of these results are doubtful; see the notes after them.", "structure": {"cell": {"a": 8.143, "c": 3.826}, "sites": [["Mn", "8i", 0.331, 0, 0], ["Zn", "2a", 0, 0, 0], ["Zn", "8h", 0.3348, 0.3348, 0]], "relaxed_in": "r²SCAN", "starting_structure": "a calculated one from the Alexandria database"}, "values": {"sites": {"Mn": {"Vzz_1e21_V_per_m2": 1.47, "asymmetry": 0.37, "Vzz_axis": "at right angles to c (towards a neighbouring Zn)", "isotope": "55Mn", "quadrupole_coupling_size_MHz": 11.8, "highest_NQR_line_MHz": 3.44}, "Zn1": {"Vzz_1e21_V_per_m2": 2.24, "asymmetry": 0.0, "isotope": "67Zn", "quadrupole_coupling_size_MHz": 6.62, "highest_NQR_line_MHz": 1.99}, "Zn2": {"Vzz_1e21_V_per_m2": 1.59, "asymmetry": 0.68, "isotope": "67Zn", "quadrupole_coupling_size_MHz": 4.7, "highest_NQR_line_MHz": 1.31}}}, "ground_state": {"method": "r²SCAN", "program": "dft", "energy_above_hull_meV_per_atom": 20, "magnetic_order": "antiferromagnetic"}, "notes_on_the_results": {"notes": ["By Löwdin's projections, Mn's d orbitals hold 5.71 electrons, and dxy + dx²−y² − (dxz + dyz)/2 − dz² is +0.03, with z along the axis of Vzz. These counts move charge from anions to cations, so they compare only between sites with like neighbours, and to about 0.03 electron. A positive imbalance makes Vzz more positive, but uneven p orbitals, which aren't counted, often outweigh it.", "At Zn1 and Zn2, a coarser mesh of k-points may change the gradient by up to a quarter, or by 0.04 × 10²¹ V/m² where it is small."]}, "run_times": {"this_property": ["r²SCAN single point with electric field gradients, 2 runs (9 atoms, spin-polarised): 45 s (1,536 k-points) and 84 s (3,000 k-points) on 16 vCPUs (AMD EPYC).", "r²SCAN single point (9 atoms, 648 k-points, spin-polarised): 37 s on 16 vCPUs (AMD EPYC).", "Together these used 44 vCPU-minutes."]}}